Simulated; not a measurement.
{"formula": "Ca3Al2Sb4", "space_group": "C2/c", "property": "band gap under pressure", "method": {"name": "r²SCAN+rVV10, from cells of slightly less and more volume with the shape and atoms relaxed, at 0 K", "program": "dft", "known_error": "In our tests of r²SCAN on nine mostly stiff crystals without moments, the gap's dE/d ln V was on average 1.0 eV from the measured one and its dE/dP 7 meV per GPa, though a soft crystal's error per GPa can be many times that."}, "notes": ["The slopes leave out spin–orbit coupling, which can change them.", "The remaining notes are on the crystal's structure and ground state.", "Without spin–orbit coupling, a narrow gap in r²SCAN+rVV10 of a compound of Sb, Te, Hg or Tl can be too wide as well as too narrow."], "caution": "The crystal's structure or ground state is in some doubt; see the notes after the results.", "values": {"gap_slope_with_pressure_meV_per_GPa": -53.0, "gap_slope_with_log_volume_eV": 2.18, "least_direct_gap_slope_with_log_volume_eV": 2.48, "hydrostatic_bulk_modulus_GPa": 41.2}, "structure": {"cell": {"a": 13.874, "b": 10.863, "c": 7.015, "beta": 92.21}, "sites": [["Ca", "4e", 0, 0.1027, 0.25], ["Ca", "8f", 0.1226, 0.3751, 0.9868], ["Al", "8f", 0.2047, 0.124, 0.5876], ["Sb", "8f", 0.1086, 0.3315, 0.4805], ["Sb", "8f", 0.1517, 0.0915, 0.9411]], "relaxed_in": "r²SCAN+rVV10", "starting_structure": "a guess, made by putting other elements into another crystal's structure, and relaxing or resizing it with learned potentials"}, "ground_state": {"method": "r²SCAN+rVV10", "program": "dft", "energy_above_hull_meV_per_atom": 18, "band_gap_eV": 0.72, "band_gap_with_spin_orbit_eV": 0.64, "magnetic_order": "none"}, "notes_on_the_results": {"notes": ["With 2% less and more volume (steps of 0.02 in ln V), and the shape and atoms relaxed, the pressure changes by +0.86 and −0.79 GPa, which is a bulk modulus of 41.2 GPa. Each 1% of volume changes a by 0.27%, b by 0.21% and c by 0.51%, and the angles too.", "The r²SCAN+rVV10 gap changes by −45 meV when squeezed and by +42 meV when stretched, so dE/d ln V is 2.18 eV and dE/dP is −53.0 meV per GPa.", "The least direct gap changes by −53 meV when squeezed and by +47 meV when stretched, so its dE/d ln V is 2.48 eV and its dE/dP is −60.2 meV per GPa.", "The remaining notes are on the crystal's structure and ground state.", "Another structure of this formula, one from Alexandria in space group Pnnm, lies 14 meV per atom below the crystal."]}, "run_times": {"this_property": ["r²SCAN+rVV10 relaxation in a fixed cell, 7 runs (18 atoms, 90 k-points): from 22 s (3 steps) to 70 s (4 steps) on 16 vCPUs, summing to 5.5 min.", "r²SCAN+rVV10 single point with band energies, 3 runs (18 atoms, 48 k-points): from 20 s to 30 s (both of those: bands at 38 k-points) on 16 vCPUs (Intel Xeon), summing to 74 s.", "Together these used 1.8 vCPU-hours."]}}